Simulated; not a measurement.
{"formula": "MnFeCo2", "space_group": "P4/mmm", "property": "Bader charges", "method": {"name": "r²SCAN, with Bader's analysis of the density", "program": "our DFT code", "known_error": "In our tests on over 100 crystals, our DFT code's and VASP's mean charges of an element differed by 0.01 e in the median, and by about 0.3 e at most, in perchlorates, where our DFT code's match a calculation with all the electrons."}, "notes": ["A Bader charge is not an oxidation state: in a salt it's usually smaller, and in an alloy it also counts how the atoms share the space.", "Our own script averages the atoms' charges, and gives any maximum of the density on a bond between two like atoms of a non-metal or metalloid to those atoms.", "Electrons between the atoms, as in an electride, count as an atom's unless the density has a maximum there.", "The remaining notes are on the crystal's structure and ground state.", "r²SCAN puts the magnetic metals Cr, Fe and Co too low in energy beside many of their compounds, so one that has been made can seem unstable, most of all where that element is among its competing phases.", "r²SCAN can give a metal moments that are too large, or that the real one lacks, and can choose the wrong order."], "caution": "The crystal's structure or ground state is in some doubt; see the notes after the results.", "values": {"mean_charges_e": {"Mn": 0.45, "Fe": 0.28, "Co": -0.37}, "mean_basin_volumes_Å3": {"Mn": 10.6, "Fe": 10.9, "Co": 12.2}}, "structure": {"cell": {"a": 4.023, "c": 2.838}, "sites": [["Mn", "1a", 0, 0, 0], ["Fe", "1c", 0.5, 0.5, 0], ["Co", "2e", 0, 0.5, 0.5]], "relaxed_in": "r²SCAN", "starting_structure": "a calculated one from the Alexandria database"}, "ground_state": {"method": "r²SCAN", "program": "our DFT code", "energy_above_hull_meV_per_atom": 15, "magnetic_order": "ferromagnetic"}, "notes_on_the_results": {"notes": ["The remaining notes are on the crystal's structure and ground state.", "The crystal's relaxation moved far from the starting structure."]}, "run_times": {"this_property": ["Our DFT code, r²SCAN single point with Bader charges (4 atoms, 4,608 k-points, spin-polarised): 88 s on 4 vCPUs (AMD EPYC)."]}}